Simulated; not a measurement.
{"material": "amorphous SiO₂/largely crystalline HfO₂ with an oxide layer of Ho, at 10.9×10¹⁴ cations/cm²", "family": "thinner and thicker dipole layers between amorphous silica and largely crystalline hafnia", "design": {"dopant": "Ho", "codopant": null, "share": 50, "cations": 12}, "added_cations_1e14_per_cm2": {"Ho": 10.88}, "method": "Learned potentials made this structure. NEP89 quenched the two films, and PET-MAD relaxed them, and then, with every mass set to 25 u, melted the middle of the stack at 5000 K, held it at 3200 K for 4.5 ps, cooled it to 1400 K in 9 ps and then to 100 K, and relaxed it. r²SCAN in our DFT code at 500 eV (PAW, Γ point, dipole correction) then relaxed it for up to 12 steps, towards 0.12 eV/Å. Atoms tagged 0 stayed where the potentials put them, and those tagged 2 moved as one body. The undoped stacks' and crystalline oxides' values were calculated beforehand in our DFT code, with the same PAW files. A threshold shift is the vacuum step of a blank, which is the same stack with a layer of HfO₂, less this stack's. The learned potential is poor for open 4f shells, so it melted Y in place of Ho, and only the DFT relaxation tells the two apart. There Ho is trivalent, with its 4f electrons held in the core, so their levels are left out of the gap. The blank's layer has as many cations as this one. What HSE06 adds to the blank is taken from a blank with eight. No cell was tested for whether bonds still join the silica to the hafnia.", "check_against_measurements": "At this dose the method failed its check. With La, Al and Y, mean shifts from the blank were 0.37 V off, where predicting no shift gives 0.29, though the three came out in the measured order. From the stack with no layer, which wasn't the check's zero, they were 0.20 V off. The measured values were interpolated or scaled from other doses, and the other elements and quantities are unchecked at this one. No measured shift was compared for Ho.", "limits": "There is no silicon channel, gate metal or fixed charge, and the layer was put at the interface by hand. The potentials have no explicit long-range electrostatics. PET-MAD's energies favour large dipoles more than r²SCAN's do, so it probably exaggerates differences between layers. The slab's free faces can set its gap. The melt's height is fixed by an assumed volume for each oxide, which the added thickness mostly repeats.", "note": "This is one small glass. Its step scatters from glass to glass by 0.6 to 1.2 V, depending on the layer, so only the mean of many is a prediction. A state's shares are as our DFT code divides it among the atoms, and another division would give other shares.", "caution": "Some of these results are doubtful; see the notes after them.", "zero_of_the_shifts": "The blank only adds HfO₂ to HfO₂, which should shift nothing, yet its vacuum step lies 0.41 ± 0.05 V from that of the stack with no layer, for an unknown cause. So the zero of these shifts is unsure by about that much, and those from the blank were mostly more negative than the measured ones.", "threshold_shift_of_all_cells_V": {"mean": -0.715, "standard_error": 0.075, "cells": 128, "mean_from_the_stack_with_no_layer": -0.305}, "r2SCAN": {"vacuum_step_hafnia_less_silica_eV": -0.627, "slab_gap_eV": 4.15, "highest_filled_state_shares": {"Si": 0.01, "O": 0.95, "Hf": 0.02, "Ho": 0.02}, "lowest_empty_state_shares": {"Si": 0.07, "O": 0.64, "Hf": 0.11, "Ho": 0.18}, "threshold_shift_V": -0.956, "largest_force_left_eV_per_angstrom": 0.062, "dopants": {"Ho": {"effective_coordination_number": 5.21, "oxygen_bond_angstrom": 2.258, "share_of_its_oxygens_on_Si": 0.31, "share_of_its_oxygens_on_Hf": 0.64}}, "Si_O_Si_bridges": 43, "oxygens_on_one_Si": 10, "O_O_bonds": 0}, "structure_from_the_learned_potentials": {"cell_angstrom": [10.5, 10.5, 31.0], "elements": "Si Si O O O O O Si O O Si O O O Si O O O Si O O Si Si O O O O Si O O O O Si O Si O Si O Si O O O O O Si O Si Si Si O O Si Si O O O O O O Si O O O O O Si O Si Si O Si O O O O Hf O Hf Hf Hf O O O O O O Hf Hf Hf O O O Hf Hf Hf O O O O O Hf O O O O Hf Hf O O Hf O Hf O O O Hf Hf O O O Hf Hf O O Hf O Hf Hf O Hf O Hf O O O O O O O O O O O O Ho O Ho Ho Ho Ho Ho O O O O O Ho O Ho O O Ho O O Ho O O O Ho O O O Ho O", "tags": "000111010100000011001001000110110001111011011111100000000101101100010110222122122112112112122112112122221111222212121212121111222122111111112222111111111111111111111111111111", "positions_angstrom": [[7.484, 8.54, 6.433], [7.099, 0.85, 6.422], [1.597, 6.34, 6.091], [3.856, 1.208, 10.321], [3.172, 4.082, 12.738], [5.345, 10.433, 12.395], [4.735, 9.194, 9.1], [1.663, 7.798, 11.297], [6.748, 2.186, 5.555], [0.47, 0.574, 11.148], [2.865, 2.581, 6.558], [6.34, 3.605, 7.666], [8.898, 7.745, 6.48], [1.711, 3.65, 6.121], [1.023, 4.974, 6.732], [5.766, 0.5, 7.321], [1.71, 6.379, 10.477], [6.994, 7.154, 11.707], [5.43, 6.338, 6.196], [4.28, 2.982, 5.918], [5.366, 2.358, 12.088], [6.027, 9.98, 8.572], [9.657, 0.68, 8.252], [9.823, 2.801, 11.634], [5.428, 6.012, 7.812], [2.886, 7.628, 8.048], [1.308, 4.886, 8.334], [4.535, 3.832, 11.902], [0.214, 8.376, 10.834], [9.919, 5.189, 6.54], [6.337, 0.393, 9.976], [8.271, 4.891, 12.218], [6.574, 5.019, 8.448], [10.076, 2.051, 9.046], [5.82, 3.424, 6.125], [1.711, 2.764, 10.426], [5.241, 0.92, 11.124], [1.14, 10.291, 14.477], [5.121, 8.712, 15.522], [6.456, 7.503, 5.767], [1.25, 2.624, 13.947], [10.006, 5.03, 10.272], [7.07, 8.876, 7.981], [1.806, 7.711, 12.861], [6.909, 5.58, 11.549], [6.65, 4.942, 10.053], [9.757, 4.455, 11.755], [1.742, 4.114, 13.537], [9.971, 9.776, 10.876], [3.097, 2.569, 8.157], [2.08, 8.963, 5.961], [1.762, 10.338, 6.792], [2.645, 7.499, 6.443], [8.332, 1.097, 7.441], [2.472, 10.2, 8.236], [7.482, 9.965, 5.621], [10.321, 6.966, 8.491], [2.726, 8.747, 10.506], [4.007, 6.961, 5.754], [0.616, 5.865, 9.424], [1.956, 4.967, 14.928], [2.395, 1.121, 6.037], [9.346, 10.069, 9.393], [4.094, 3.787, 10.332], [0.201, 0.15, 7.121], [9.241, 6.435, 7.37], [7.943, 5.784, 8.061], [0.274, 2.058, 10.517], [3.154, 8.936, 8.969], [10.312, 1.795, 16.024], [3.171, 2.581, 9.748], [5.884, 4.93, 5.469], [5.525, 4.241, 23.515], [5.527, 7.742, 23.508], [8.052, 0.748, 23.709], [0.209, 7.986, 21.435], [8.049, 7.746, 23.706], [4.268, 0.741, 25.092], [5.355, 0.677, 21.28], [9.518, 4.244, 25.104], [2.798, 7.738, 23.699], [4.058, 1.77, 20.283], [6.555, 0.367, 19.606], [0.278, 0.754, 23.51], [3.583, 4.969, 18.205], [1.146, 6.062, 21.622], [4.27, 4.239, 25.097], [10.175, 7.749, 17.819], [5.852, 1.337, 14.257], [5.558, 2.493, 25.472], [9.924, 7.497, 15.834], [0.274, 4.242, 23.521], [9.518, 7.744, 25.093], [7.741, 6.067, 20.077], [0.484, 4.069, 21.355], [3.119, 2.487, 25.527], [1.511, 9.516, 21.841], [1.11, 0.829, 19.452], [0.31, 9.496, 25.455], [8.304, 6.674, 18.052], [1.686, 9.492, 23.988], [0.276, 7.74, 23.51], [2.802, 0.744, 23.701], [3.119, 9.489, 25.513], [8.457, 2.239, 18.53], [0.52, 0.81, 21.369], [2.242, 6.091, 19.319], [6.712, 6.213, 21.806], [8.368, 5.999, 25.525], [9.522, 0.745, 25.095], [5.529, 0.752, 23.513], [1.682, 2.492, 24.001], [4.204, 2.497, 14.838], [5.558, 9.492, 25.459], [4.898, 10.354, 15.235], [6.934, 5.994, 23.997], [3.239, 2.782, 18.751], [8.05, 4.245, 23.718], [3.949, 6.555, 20.49], [3.12, 5.994, 25.523], [7.868, 9.342, 20.118], [6.937, 9.496, 23.996], [1.603, 2.47, 21.948], [8.857, 9.404, 18.347], [7.972, 2.944, 20.328], [6.881, 4.397, 19.319], [4.267, 7.739, 25.087], [1.682, 5.989, 24.0], [8.371, 9.495, 25.524], [5.209, 7.732, 21.423], [0.309, 5.996, 25.471], [6.934, 2.495, 24.003], [6.681, 9.449, 21.865], [6.684, 1.784, 16.021], [6.763, 2.217, 21.729], [0.47, 4.836, 12.762], [8.971, 7.567, 20.604], [6.425, 7.766, 19.738], [9.517, 9.933, 21.131], [4.247, 9.461, 20.8], [8.37, 2.494, 25.531], [5.558, 5.993, 25.464], [0.31, 2.491, 25.474], [2.799, 4.24, 23.715], [1.533, 8.215, 14.924], [6.428, 8.162, 14.662], [2.544, 9.566, 19.025], [3.955, 4.32, 16.061], [7.069, 9.08, 12.721], [5.572, 0.601, 17.538], [9.972, 1.064, 13.882], [1.753, 4.053, 19.788], [3.385, 0.676, 17.704], [7.672, 0.676, 13.805], [1.004, 7.879, 19.61], [3.707, 7.998, 15.318], [10.057, 0.696, 17.852], [4.973, 2.843, 17.731], [2.428, 1.257, 15.574], [0.901, 9.349, 17.31], [8.715, 4.598, 15.985], [0.337, 4.194, 16.369], [0.716, 5.914, 17.848], [5.899, 5.455, 16.476], [5.07, 6.791, 18.174], [9.019, 9.788, 12.147], [5.63, 8.733, 17.089], [9.708, 2.347, 21.151], [7.156, 3.584, 17.187], [3.142, 7.616, 18.213], [9.129, 4.7, 20.676], [2.189, 3.007, 16.957], [7.846, 6.583, 15.899], [5.611, 4.944, 12.359]]}, "structure_after_r2SCAN": {"cell_angstrom": [10.5, 10.5, 31.0], "elements": "Si Si O O O O O Si O O Si O O O Si O O O Si O O Si Si O O O O Si O O O O Si O Si O Si O Si O O O O O Si O Si Si Si O O Si Si O O O O O O Si O O O O O Si O Si Si O Si O O O O Hf O Hf Hf Hf O O O O O O Hf Hf Hf O O O Hf Hf Hf O O O O O Hf O O O O Hf Hf O O Hf O Hf O O O Hf Hf O O O Hf Hf O O Hf O Hf Hf O Hf O Hf O O O O O O O O O O O O Ho O Ho Ho Ho Ho Ho O O O O O Ho O Ho O O Ho O O Ho O O O Ho O O O Ho O", "tags": "000111010100000011001001000110110001111011011111100000000101101100010110222122122112112112122112112122221111222212121212121111222122111111112222111111111111111111111111111111", "positions_angstrom": [[7.484, 8.54, 6.433], [7.099, 0.85, 6.422], [1.597, 6.34, 6.091], [3.826, 1.191, 10.266], [3.14, 4.045, 12.716], [5.264, 10.352, 12.25], [4.735, 9.194, 9.1], [1.668, 7.751, 11.276], [6.748, 2.186, 5.555], [0.382, 0.553, 11.174], [2.865, 2.581, 6.558], [6.34, 3.605, 7.666], [8.898, 7.745, 6.48], [1.711, 3.65, 6.121], [1.023, 4.974, 6.732], [5.766, 0.5, 7.321], [1.703, 6.335, 10.455], [6.928, 7.125, 11.597], [5.43, 6.338, 6.196], [4.28, 2.982, 5.918], [5.348, 2.326, 12.009], [6.027, 9.98, 8.572], [9.657, 0.68, 8.252], [9.707, 2.781, 11.56], [5.428, 6.012, 7.812], [2.886, 7.628, 8.048], [1.308, 4.886, 8.334], [4.498, 3.803, 11.873], [0.248, 8.36, 10.766], [9.919, 5.189, 6.54], [6.352, 0.421, 9.928], [8.215, 4.892, 12.194], [6.574, 5.019, 8.448], [10.076, 2.051, 9.046], [5.82, 3.424, 6.125], [1.68, 2.727, 10.439], [5.215, 0.904, 11.043], [0.966, 10.111, 14.269], [4.951, 8.539, 15.302], [6.456, 7.503, 5.767], [1.158, 2.483, 13.659], [9.939, 5.017, 10.208], [7.07, 8.876, 7.981], [1.758, 7.599, 12.826], [6.854, 5.553, 11.51], [6.626, 4.874, 10.037], [9.674, 4.43, 11.682], [1.642, 4.001, 13.4], [9.946, 9.718, 10.835], [3.097, 2.569, 8.157], [2.08, 8.963, 5.961], [1.762, 10.338, 6.792], [2.645, 7.499, 6.443], [8.332, 1.097, 7.441], [2.472, 10.2, 8.236], [7.482, 9.965, 5.621], [10.321, 6.966, 8.491], [2.741, 8.711, 10.504], [4.007, 6.961, 5.754], [0.593, 5.849, 9.417], [1.78, 4.789, 14.823], [2.395, 1.121, 6.037], [9.341, 10.043, 9.356], [4.052, 3.787, 10.309], [0.201, 0.15, 7.121], [9.241, 6.435, 7.37], [7.943, 5.784, 8.061], [0.236, 2.036, 10.526], [3.154, 8.936, 8.969], [10.205, 1.622, 15.727], [3.135, 2.575, 9.742], [5.884, 4.93, 5.469], [5.248, 4.028, 23.129], [5.25, 7.529, 23.122], [7.775, 0.535, 23.323], [-0.069, 7.794, 21.06], [7.772, 7.533, 23.32], [3.991, 0.528, 24.706], [5.115, 0.47, 20.924], [9.241, 4.031, 24.718], [2.521, 7.525, 23.313], [3.815, 1.521, 19.906], [6.355, 0.223, 19.26], [0.001, 0.541, 23.125], [3.343, 4.804, 17.892], [0.878, 5.86, 21.238], [3.993, 4.026, 24.712], [9.877, 7.527, 17.56], [5.699, 1.187, 14.09], [5.281, 2.28, 25.086], [9.722, 7.237, 15.574], [-0.003, 4.029, 23.135], [9.241, 7.532, 24.707], [7.483, 5.834, 19.694], [0.213, 3.856, 20.995], [2.842, 2.274, 25.141], [1.244, 9.309, 21.462], [0.809, 0.591, 19.087], [0.033, 9.283, 25.069], [8.004, 6.431, 17.655], [1.41, 9.279, 23.602], [-0.001, 7.527, 23.125], [2.525, 0.532, 23.316], [2.842, 9.276, 25.127], [8.306, 2.071, 18.18], [0.233, 0.593, 21.002], [1.993, 5.916, 19.022], [6.487, 6.026, 21.428], [8.092, 5.787, 25.14], [9.245, 0.532, 24.71], [5.252, 0.539, 23.127], [1.406, 2.279, 23.615], [4.041, 2.293, 14.635], [5.281, 9.28, 25.074], [4.744, 10.162, 14.977], [6.657, 5.781, 23.612], [2.998, 2.642, 18.448], [7.773, 4.032, 23.332], [3.716, 6.362, 20.128], [2.843, 5.781, 25.138], [7.6, 9.124, 19.716], [6.66, 9.283, 23.61], [1.332, 2.242, 21.561], [8.577, 9.224, 17.96], [7.728, 2.712, 19.975], [6.632, 4.158, 18.981], [3.99, 7.526, 24.702], [1.405, 5.776, 23.614], [8.094, 9.282, 25.138], [4.973, 7.536, 21.049], [0.032, 5.783, 25.086], [6.657, 2.282, 23.617], [6.42, 9.237, 21.476], [6.499, 1.565, 15.856], [6.497, 2.012, 21.376], [0.413, 4.792, 12.644], [8.788, 7.337, 20.034], [6.18, 7.547, 19.362], [9.234, 9.676, 20.782], [4.017, 9.252, 20.377], [8.094, 2.281, 25.146], [5.281, 5.78, 25.078], [0.033, 2.278, 25.089], [2.522, 4.028, 23.329], [1.366, 8.081, 14.871], [6.288, 7.999, 14.48], [2.301, 9.376, 18.693], [3.772, 4.132, 15.812], [6.98, 9.023, 12.642], [5.279, 0.435, 17.279], [9.858, 0.914, 13.653], [1.513, 3.856, 19.454], [3.104, 0.466, 17.351], [7.555, 0.558, 13.646], [0.791, 7.716, 19.275], [3.568, 7.769, 15.113], [9.817, 0.473, 17.489], [4.727, 2.678, 17.426], [2.207, 1.116, 15.32], [0.644, 9.107, 16.994], [8.512, 4.331, 15.667], [0.126, 4.019, 16.168], [0.406, 5.688, 17.622], [5.693, 5.25, 16.17], [4.8, 6.632, 17.809], [8.954, 9.657, 12.065], [5.378, 8.607, 16.886], [9.433, 2.133, 20.838], [6.943, 3.4, 16.897], [2.86, 7.418, 17.865], [8.865, 4.476, 20.315], [1.964, 2.827, 16.692], [7.669, 6.31, 15.541], [5.571, 4.914, 12.334]]}, "notes_on_the_results": {"known_limit": "Where our DFT code holds a lanthanide's 4f shell in the core, it uses pslibrary's PAW files with an added f projector. That projector was set by agreement with VASP, so a repeat in VASP isn't wholly independent. "}, "run_times": ["melt and quench of 2 cells with the learned potential PET-MAD, 64 runs (174 atoms): 2,765 to 5,926 s each on 4 vCPUs (AMD EPYC, Intel Xeon).", "r²SCAN relaxation in our DFT code, 128 runs (174 atoms): 174 to 1,104 s each on 16 vCPUs (AMD EPYC, Intel Xeon).", "HSE06 single point in our DFT code, 4 runs (174 atoms): 585 to 1,023 s each on 16 vCPUs (AMD EPYC, Intel Xeon)."]}